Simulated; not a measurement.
{"formula": "CuCm4O7", "space_group": "C2/m", "property": "effective masses", "method": {"name": "r²SCAN without spin–orbit coupling or phonons, as the bare bands' conductivity masses, averaged over each edge's carriers at 300 K", "program": "The DFT code and BoltzTraP2 26.3.1"}, "notes": ["A carrier's mass is the harmonic mean over directions.", "The distance to the next band is the least at one k-point, among the states within 0.1 eV of the edge.", "The masses are averaged over magnetic domains.", "The moments are held in their order, which a real crystal may have lost at 300 K. Another order, even of nearly the same energy, can halve or double a heavy mass.", "Values are capped at 50 mₑ. A heavier mass is only rough, and the interpolation's noise can make it far too light.", "In reality an actinide's 5f bands are much changed by spin–orbit coupling and by correlation, which are left out, so the figures for any edge that is made of them are only a rough guide.", "The remaining notes are on the crystal's structure and ground state.", "Nearly all the compounds of Cm from which the hull is built are copies of like elements' compounds, so a missing competing phase is likelier than usual.", "r²SCAN binds monovalent Cu in oxides too weakly against divalent Cu and the metal, by about 0.1 eV for each Cu atom in our test against measurement. So it makes Cu₂O unstable against CuO and Cu, though the real one is stable.", "With spin–orbit coupling a gap in r²SCAN is usually too narrow, so it needn't be nearer the real one than the gap without.", "r²SCAN can choose the wrong magnetic order, or give one to a crystal that really has none."], "caution": "Some of these results are doubtful; see the notes after them.", "structure": {"cell": {"a": 12.953, "b": 3.942, "c": 9.064, "beta": 133.26}, "sites": [["Cu", "2a", 0, 0, 0], ["Cm", "4i", 0.2552, 0, 0.8464], ["Cm", "4i", 0.4171, 0, 0.6129], ["O", "2b", 0, 0.5, 0], ["O", "4i", 0.0863, 0, 0.8916], ["O", "4i", 0.2046, 0, 0.5562], ["O", "4i", 0.3665, 0, 0.3041]], "relaxed_in": "r²SCAN", "starting_structure": "a guess, made by putting other elements into another crystal's structure, with its cell estimated from like compounds, by learned potentials and a fit to DFT's volumes"}, "values": {"electron_mass_mₑ": 2.3, "electron_masses_by_direction_mₑ": {"along b": 0.79, "at 11° from a": 24, "at 11° from the normal to the ab plane": "over 50"}, "electron_density_of_states_mass_mₑ": 6.0, "effective_density_of_conduction_states_at_300_K_per_cm3": 3.7e+20, "distance_to_the_next_conduction_band_of_its_spin_eV": 1.78, "hole_mass_mₑ": 3.8, "hole_masses_by_direction_mₑ": {"along b": 1.5, "at 14° from the normal to the ab plane": 12, "at 14° from a": 16}, "hole_density_of_states_mass_mₑ": 7.6, "effective_density_of_valence_states_at_300_K_per_cm3": 5.2e+20, "distance_to_the_next_valence_band_of_its_spin_eV": 0.02}, "ground_state": {"method": "r²SCAN", "program": "dft", "energy_above_hull_meV_per_atom": 11, "magnetic_order": "antiferromagnetic"}, "notes_on_the_results": {"notes": ["Electrons: 0.79 mₑ along b, 23.7 at 11° from a and 160 at 11° from the normal to the ab plane, with a harmonic mean of 2.29. Their density-of-states mass, with all bands and valleys, is 5.99 mₑ. At the edge's own wavevector, the next band of its spin lies 2.13 eV higher. Among the states within 0.1 eV of the edge, that vertical distance falls to about 1.78 eV.", "The gap of these bands, 1.10 eV, is well under HSE06's, 3.21, so their edges may be other states than the real ones, or have other shapes.", "The magnetic cell is twice as large as the crystal's primitive cell. That folds the bands, so the next band can be the same one, brought from another wavevector.", "The remaining notes are on the crystal's structure and ground state.", "The ground state's band edges weren't searched for again with spin–orbit coupling, so its gap with that may be too wide.", "Without a U, the gap in r²SCAN of a compound with moments on an open d shell can be several times too narrow."], "on_the_method": {"known_error": "We have no test on magnets or on bands as narrow as its holes', whose masses depend strongly on the functional, and whose real carriers often hop as small polarons."}}, "run_times": {"this_property": ["r²SCAN single point with band energies, 7 runs (24 atoms, 112 k-points, spin-polarised): from 2.4 min (bands at 86 k-points) to 4.5 min (bands at 266 k-points) on 16 vCPUs (Intel Xeon), summing to 21 min.", "BoltzTraP2, band interpolation and Boltzmann transport (24 atoms, 16 bands, 606 irreducible k-points): 13 s on 4 vCPUs (AMD EPYC).", "Together these used 5.6 vCPU-hours."]}}